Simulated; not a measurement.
{"formula": "C12H12N10NiO4S2", "space_group": "P-1", "property": "Bader charges", "method": {"name": "r²SCAN+rVV10, with Bader's analysis of the density", "program": "our DFT code", "known_error": "In our tests on over 100 crystals, our DFT code's and VASP's mean charges of an element differed by 0.01 e in the median, and by about 0.3 e at most, in perchlorates, where our DFT code's match a calculation with all the electrons."}, "notes": ["Sites are numbered by element in the order of the structure's list, and are given only where an element's atoms differ by 0.05 e or more.", "A Bader charge is not an oxidation state: in a salt it's usually smaller, and in an alloy it also counts how the atoms share the space.", "Our own script averages the atoms' charges, and gives any maximum of the density on a bond between two like atoms of a non-metal or metalloid to those atoms.", "The remaining notes are on the crystal's structure and ground state.", "Without a U, the gap in r²SCAN+rVV10 of a compound with moments on an open d shell can be several times too narrow.", "r²SCAN+rVV10 can choose the wrong magnetic order, or give one to a crystal that really has none."], "caution": "The crystal's structure or ground state is in some doubt; see the notes after the results.", "values": {"mean_charges_e": {"Ni": 1.36, "C": 0.85, "O": -1.24, "N": -1.15, "H": 0.38, "S": 0.17}, "charges_of_unlike_sites_e": {"C1": 1.08, "C2": 1.66, "C3": 0.39, "C4": 0.52, "C5": 1.43, "C6": 0.04, "N1": -0.72, "N2": -1.25, "N3": -0.98, "N4": -1.44, "N5": -1.36, "H1": 0.65, "H2": 0.6, "H3": 0.15, "H4": 0.18, "H5": 0.55, "H6": 0.14}, "mean_basin_volumes_Å3": {"Ni": 8.8, "C": 8.5, "O": 17.1, "N": 14.2, "H": 3.9, "S": 31.8}}, "structure": {"cell": {"a": 7.529, "b": 7.887, "c": 8.839, "alpha": 106.2, "beta": 108.46, "gamma": 104.16}, "sites": [["Ni", "1a", 0, 0, 0], ["C", "2i", 0.0242, 0.1729, 0.7381], ["C", "2i", 0.226, 0.0833, 0.3989], ["C", "2i", 0.3728, 0.0361, 0.6592], ["C", "2i", 0.4592, 0.2286, 0.1233], ["C", "2i", 0.4689, 0.6779, 0.3757], ["C", "2i", 0.4733, 0.7961, 0.2777], ["O", "2i", 0.0154, 0.7317, 0.9288], ["O", "2i", 0.3359, 0.5205, 0.3245], ["N", "2i", 0.0624, 0.8122, 0.4095], ["N", "2i", 0.0691, 0.9905, 0.2476], ["N", "2i", 0.2259, 0.9783, 0.4978], ["N", "2i", 0.2943, 0.1158, 0.0558], ["N", "2i", 0.3749, 0.2528, 0.4628], ["H", "2i", 0.1104, 0.3731, 0.1557], ["H", "2i", 0.1155, 0.7216, 0.8817], ["H", "2i", 0.16, 0.2828, 0.8412], ["H", "2i", 0.3542, 0.9408, 0.7255], ["H", "2i", 0.3654, 0.3449, 0.3989], ["H", "2i", 0.3531, 0.7448, 0.1505], ["S", "2i", 0.3134, 0.6145, 0.7726]], "relaxed_in": "r²SCAN+rVV10", "starting_structure": "a measured one from the Crystallography Open Database"}, "ground_state": {"method": "r²SCAN+rVV10", "program": "our DFT code", "energy_above_hull_meV_per_atom": 210, "magnetic_order": "ferromagnetic", "kind_of_order_is_decided_in_this_method": false}, "notes_on_the_results": {"notes": ["The basins leave out 3% of the cell, where the density is under 0.001 electrons per bohr³.", "The remaining notes are on the crystal's structure and ground state.", "Its volume ends 6% smaller than in the measured structure from which it began. The calculation leaves out thermal and zero-point expansion.", "The magnetic order is undecided, since the lowest states are too close to rank with confidence. The spins lie 7.5 Å or more apart and hardly couple, so they would be paramagnetic at all but the lowest temperatures."]}, "run_times": {"this_property": ["Our DFT code, r²SCAN+rVV10 single point with Bader charges (41 atoms, 96 k-points, spin-polarised): 87 s on 16 vCPUs (AMD EPYC)."]}}